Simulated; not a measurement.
{"formula": "Ba2Mg2P3", "space_group": "C2/m", "property": "band gap", "method": {"name": "HSE06, without phonons or spin–orbit coupling, but for the values that name the coupling", "program": "dft"}, "notes": ["HSE06's band edges were sought on its k-mesh, at points where the ground state's bands lie at or near their edges, and where its own levels pointed to a narrower gap. So a place that symmetry doesn't fix is usually taken from those bands, and is only rough.", "Coordinates of k are in the reciprocal axes of the conventional cell."], "structure": {"cell": {"a": 16.859, "b": 4.404, "c": 12.361, "beta": 126.41}, "sites": [["Ba", "4i", 0.1146, 0, 0.4621], ["Ba", "4i", 0.2272, 0, 0.8285], ["Mg", "4i", 0.0859, 0, 0.1501], ["Mg", "4i", 0.4644, 0, 0.1821], ["P", "4i", 0.1073, 0, 0.9564], ["P", "4i", 0.3529, 0, 0.7095], ["P", "4i", 0.4385, 0, 0.3881]], "relaxed_in": "r²SCAN+rVV10", "starting_structure": "a calculated one from the Alexandria database"}, "values": {"band_gap_eV": 0.93, "gap_type": "indirect", "valence_top_at": "zone-boundary point k = (1, 0, 0)", "conduction_bottom_at": "near k = (0.8, 0, −0.2)", "least_direct_gap_eV": 0.97, "least_direct_gap_at": "zone-boundary point k = (1, 0, 0)", "band_gap_with_spin_orbit_eV": 0.93}, "ground_state": {"method": "r²SCAN+rVV10", "program": "dft", "energy_above_hull_meV_per_atom": 11, "band_gap_eV": 0.56, "magnetic_order": "none"}, "notes_on_the_results": {"notes": ["At their nearest, the two edges' k-points lie 0.20 Å⁻¹ apart.", "Spin–orbit coupling doesn't change the gap in r²SCAN on this structure, and so is taken not to change HSE06's."], "on_the_method": {"known_error": "In our tests on 27 semiconductors to which it gave under 1 eV, HSE06 missed the measured gap by 0.2 eV on average."}}, "run_times": {"this_property": ["HSE06 single point with band energies (14 atoms, 48 k-points, bands at 6 k-points): 55 s on 16 vCPUs (AMD EPYC).", "r²SCAN single point (14 atoms, 30 k-points): 8 s on 4 vCPUs (AMD EPYC).", "r²SCAN single point (14 atoms, 120 k-points): 7 s on 16 vCPUs (AMD EPYC).", "r²SCAN single point with band energies, 2 runs (14 atoms, 81 k-points): 8 s (bands at 34 k-points) and 13 s (bands at 139 k-points) on 16 vCPUs (AMD EPYC).", "r²SCAN+SOC single point with band energies (14 atoms, 48 k-points, with a search for the band edges over many further k-points): 23 s on 16 vCPUs (AMD EPYC).", "Together these used 29 vCPU-minutes.", "Of these, the runs added for a study of the band edges with spin–orbit coupling (methods run: r²SCAN, r²SCAN+SOC) used 14 vCPU-minutes.", "A calculation may also rest on runs that weren't added for it."]}}